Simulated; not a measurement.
{"formula": "SrMn3I8", "space_group": "R-3m", "property": "orbital make-up of the electronic states", "method": {"name": "r²SCAN+U+rVV10 (U = 1.7 eV on Mn), with Löwdin's projections of the states", "program": "our DFT code", "known_error": "In our tests on eleven compounds of Cr to Ni, VASP's U, which acts on other orbitals than our DFT code's, gave the d states 1 to 9 points more of the valence edge, in one made the lowest empty state another band's, and moved the d states' centre up by up to 0.4 eV and the anion's p down by up to 0.6 in the five where those were compared, while another choice of orbitals often changes a share by 10 to 60% of itself."}, "notes": ["Our DFT code projects the states on free atoms' orbitals, made orthogonal by Löwdin's method, and our own script averages over energy, so counts and shares are approximate.", "A shell's centre is the mean energy of the middle 80% of its filled states, over all its element's atoms, and its marks are the means around their 10% and 90% points. Its count includes its share of the bonds, so a formally empty shell has one too.", "Energies are from the valence-band top, and states are counted down to −12 eV, or −17 for I 5p. A shell may have gaps between its marks, so its centre is a mean and needn't be a level. Weight in a distant band can pull a mark far out, and the centre too.", "The U lowers the filled states of the shell that it acts on and raises the empty ones, so these figures depend on its size.", "The shares of the highest filled and the lowest empty state are means over any states that are degenerate with them. Those within 0.3 eV can differ, since a flatter band nearby can outweigh that state.", "The rest of the states lies in shells that aren't named, such as most elements' outer s, or in no orbital, as between the atoms. Most metals' empty p shells aren't projected on, so their neighbours' counts and shares take in part of that weight.", "The empty d shell of Sr is projected on for the shares, and not for the counts.", "The d shell of Sr is wide enough to take in part of the neighbours' states, so its weight in the filled states can be too high.", "These states are calculated without spin–orbit coupling, which would split I 5p.", "The remaining notes are on the crystal's structure and ground state.", "In our tests on five chlorides and bromides, the gap in r²SCAN with a U was up to 1.5 eV too narrow.", "With spin–orbit coupling a gap in r²SCAN+U+rVV10 is usually too narrow, so it needn't be nearer the real one than the gap without.", "r²SCAN+U+rVV10 can choose the wrong magnetic order, or give one to a crystal that really has none."], "caution": "The crystal's structure or ground state is in some doubt; see the notes after the results.", "values": {"filled_shells": {"Mn 3d": {"electrons_per_atom": 5.3, "centre_eV": -3.77, "lower_mark_eV": -4.1, "upper_mark_eV": -1.9}, "I 5p": {"electrons_per_atom": 5.6, "centre_eV": -1.59, "lower_mark_eV": -3.2, "upper_mark_eV": -0.3}}, "shares_within_0.3_eV_of_the_valence_band_top_percent": {"I 5p": 88, "Mn 3d": 10, "Sr 4d": 1, "the rest": 1}, "shares_within_0.3_eV_of_the_conduction_band_bottom_percent": {"Mn 3d": 77, "Sr 4d": 5, "I 5p": 2, "the rest": 16}, "shares_of_the_highest_filled_state_percent": {"I 5p": 87, "Mn 3d": 11, "Sr 4d": 1, "the rest": 1}, "shares_of_the_lowest_empty_state_percent": {"Mn 3d": 72, "Sr 4d": 10, "I 5p": 2, "the rest": 16}}, "structure": {"cell": {"a": 8.597, "c": 20.758}, "sites": [["Sr", "3a", 0, 0, 0], ["Mn", "9e", 0.5, 0, 0], ["I", "6c", 0, 0, 0.2542], ["I", "18h", 0.1538, 0.8462, 0.5837]], "relaxed_in": "r²SCAN+U+rVV10 (U = 1.7 eV on Mn)", "starting_structure": "a calculated one from the Alexandria database"}, "ground_state": {"method": "r²SCAN+U+rVV10", "program": "our DFT code", "energy_above_hull_meV_per_atom": 37, "magnetic_order": "antiferromagnetic"}, "notes_on_the_results": {"notes": ["The remaining notes are on the crystal's structure and ground state.", "The crystal's relaxation began in space group C2/m with 12 atoms in the primitive cell, and ended within 0.03 Å of the higher symmetry of space group R-3m.", "The ground state's band edges weren't searched for again with spin–orbit coupling, so its gap with that may be too wide."]}, "run_times": {"this_property": ["Our DFT code, r²SCAN+U+rVV10 single point with density of states, 2 runs (24 atoms, 48 k-points, 256-point k-mesh for the density of states, spin-polarised): 11 to 13 min each on 16 vCPUs (Intel Xeon).", "Of these, the runs added for the analysis of the shells (methods run: r²SCAN+U+rVV10) used 3.3 vCPU-hours.", "Of these, the runs added for the analysis of the band edges (methods run: r²SCAN+U+rVV10) used 2.8 vCPU-hours.", "A calculation may also rest on runs that weren't added for it."]}}